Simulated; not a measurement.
{"formula": "TiAs2O7", "space_group": "C2/c", "property": "point defect", "of": {"defect": "Al on Ti's site"}, "method": {"name": "r²SCAN supercell at one k-point, searched from several starting structures in PBEsol, relaxed in VASP, given its energies by single points in our DFT code, corrected for its size, and set against HSE06's band edges", "program": "VASP 6.6.1 for the supercells' structures, with our DFT code for their energies, our DFT code for the band edges and the permittivity, and pydefect 0.10.1 for the correction", "known_error": "Twenty-four acceptors' levels were 0.26 eV from measured ones on average, and mostly too deep, and localised holes were up to 0.8 eV too deep; formation energies were 0.5 eV off for Schottky and Frenkel pairs, nearly all in halides, and a like calculation of neutral oxygen vacancies was 0.8 eV off. All those tests but the oxygen vacancies' had VASP's energies for the supercells, and not our DFT code's. The cells weren't relaxed again in our DFT code, which would usually change the energies only slightly. A capture's relaxation and emission peak are more sensitive to that."}, "notes": ["Charges from +1 to −1 were calculated, in a supercell of 80 atoms whose images lie 10.3 Å apart. There, at one mean-value k-point, away from Γ, VASP relaxed nine defect structures with PBEsol, and then, with r²SCAN, the best at each charge that the defect held. A relaxation stops, often at its first step in the second functional, once it is predicted to gain under 4 meV more in the first or 8 meV in the second, and that gain is counted. One that runs out of steps may have up to 50 meV left. The size correction (after Kumagai and Oba) uses a static permittivity of 14 to 21 by axis.", "Only the nearest neighbours are listed, so longer bonds may be left out. In such a compound of Ti, HSE06's gap may be too wide as well as too narrow, and the levels' depths err with it. The edges' error also passes into the formation energies of charged states, and of those with a shallow or localised carrier.", "The remaining notes are on the crystal's structure and ground state.", "In a wide-gap oxide of Ti, V, Nb, Ta, Mo or W, the gap in r²SCAN is typically 0 to 15% below the measured edge of absorption, by our tests."], "caution": "Some of these results are doubtful; see the notes after them.", "structure": {"cell": {"a": 6.903, "b": 7.973, "c": 9.459, "beta": 103.96}, "sites": [["Ti", "4a", 0, 0, 0], ["As", "8f", 0.1945, 0.3664, 0.1988], ["O", "4e", 0, 0.4716, 0.25], ["O", "8f", 0.1059, 0.1817, 0.13], ["O", "8f", 0.1296, 0.1607, 0.6466], ["O", "8f", 0.2408, 0.0086, 0.9228]], "relaxed_in": "r²SCAN", "starting_structure": "a measured one from the Crystallography Open Database"}, "values": {"host_band_gap_eV": 4.58, "stable_charges": [0, -1], "further_charges_may_be_stable": true, "transition_levels": [{"charges": "0/-1", "above_valence_band_eV": 1.23, "below_conduction_band_eV": 3.36, "kind": "hole localised at the defect"}], "formation_energy_with_fermi_level_at_valence_band_top_eV": {"0": 1.89, "-1": 3.12}, "formation_energy_with_fermi_level_in_mid_gap_eV": 0.83, "growth_for_these_energies": {"favours_the_defect": "most", "chemical_potentials_from_elements_at_0_K_eV": {"Al": -7.13, "Ti": -8.18}, "in_equilibrium_with": ["O₂ gas at 1000 K and 1 bar", "solid AsO₂ from the Materials Project", "solid AlAsO₄ from the Materials Project"]}, "unpaired_electrons": {"0": 1, "-1": 0}, "capture_of_a_carrier": {"charge_before": 0, "captures": "electron", "zero_phonon_line_eV": 3.36, "relaxation_energy_eV": 1.23, "mean_phonon_energy_meV": 71, "huang_rhys_factor": 17.3, "classical_barrier_to_nonradiative_capture_eV": 0.92, "emission_peak_if_radiative_eV": 2.13, "emission_width_at_300_K_eV": 0.74}}, "ground_state": {"method": "r²SCAN", "program": "our DFT code", "energy_above_hull_meV_per_atom": 0, "magnetic_order": "none"}, "notes_on_the_results": {"notes": ["Aligned by the mean electrostatic potential, HSE06's valence-band top lies 0.79 eV below r²SCAN's, and its conduction-band bottom 0.54 eV above r²SCAN's, whose gap is 3.26 eV with the supercell's settings. Unless it is said below, a deep level stays put while those edges move, so its depth changes by that edge's shift.", "The formation energies and levels are from single points in our DFT code with r²SCAN, at the same k-point, on the structures that VASP relaxed: the perfect cell's and the defect's at charges of +1, 0 and −1, and also as the trapped hole distorts it. The elements' energies are our DFT code's too, as the chemical potentials are. The structures, the spins, the orbitals that decide which states count and the relaxation that follows a capture are VASP's. So are r²SCAN's own gap and band edges above, and the energy by which the perfect crystal traps a carrier, which therefore compares only roughly with the energies here.", "At the level (0/−1) the hole is localised on a single O (one with 1 Al and 1 As neighbours). Its energy is taken from the orbital that it empties, in the distorted cell with that orbital filled, since r²SCAN would spread it out, and moves with the valence-band top from r²SCAN to HSE06. It isn't known whether the defect can turn positive, since no starting structure put a second hole into the first one's distortion.", "At a charge of −1, it has 6 O at 1.89 to 1.92 Å, where Ti had 6 O at 1.93 to 1.97 Å. At a charge of 0 the defect has the localised hole. 76% of its orbital is on one O, with 13% in all on two more O nearby. The first O's bond to As, of 1.66 Å, lengthens by 0.10 Å, and its bond to Al, of 1.92 Å, lengthens by 0.18 Å.", "At a charge of 0 the defect can capture an electron from the conduction-band bottom, which frees 3.36 eV. The atoms then move, by 2.5 amu^½ Å in mass-weighted distance, and give 1.23 eV to phonons, so the emission peaks at 2.13 eV. Of that relaxation, 0.35 eV is the correction for the cell's size, mostly for the ions' polarisation beyond it. The motion and its forces are only those within the cell. By the forces that set off that motion, the phonons' mean energy is 71 meV, and so the Huang–Rhys factor is 17. That makes the band 0.70 eV wide at half its height in the cold, and 0.74 eV at 300 K. The two states' parabolas cross 0.92 eV up, which is the classical barrier to capture without light. Any error in HSE06's gap passes into these energies. Stiff modes rule the phonons' mean energy, so the Huang–Rhys factor is a lower bound. The electron is taken from its band's edge, though by this method it first traps itself in this crystal, by 0.45 eV, which would lower the zero-phonon line by as much. In our tests in GaN, this method's emission peaks were 0.15 to 0.9 eV too low.", "By this method a hole also traps itself in the perfect crystal, by 0.76 eV, so no more than the rest of its depth binds it to the defect.", "O₂ is taken as no richer than at 1000 K and 1 bar, and all else is at 0 K. With the Fermi level less than 1.46 eV below the conduction-band bottom its energy is below zero, so it would form until it had pushed the Fermi level back.", "Another form of this crystal is 5 meV per atom lower, so this one may be unstable to a distortion that this supercell can't hold."]}, "run_times": {"this_property": ["Our DFT code, r²SCAN single point, 6 runs: from 10 s (20 atoms, 45 k-points) to 34 s (80 atoms, 1 k-point, spin-polarised) on 4 vCPUs, summing to 2.0 min.", "Our DFT code, HSE06 single point with band energies (20 atoms, 30 k-points, bands at 3 k-points): 74 s on 16 vCPUs (AMD EPYC).", "Our DFT code, r²SCAN single point with band energies, 2 runs (20 atoms, 75 k-points): 9 s (bands at 14 k-points) and 29 s (bands at 4 k-points) on 4 vCPUs (AMD EPYC).", "Our DFT code, r²SCAN DFPT Γ-point phonons, permittivity and Born charges with their ground state (20 atoms, 45 k-points, further k-points of its own for the field's response): 58 s on 16 vCPUs (AMD EPYC).", "pydefect, finite-size charge corrections, 17 runs: 2 to 5 s each on 4 vCPUs (AMD EPYC), summing to 51 s.", "Its runs, timed or not, include those on the perfect crystal, and any on an element, but not those behind its hull of competing phases."]}}